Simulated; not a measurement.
{"formula": "Ag2HgSnSe4", "space_group": "Pmn2_1", "property": "effective masses", "method": {"name": "HSE06 with spin–orbit coupling and without phonons, as the bare bands' conductivity masses, averaged over each edge's carriers at 300 K", "program": "dft"}, "notes": ["The remaining notes are on the crystal's structure and ground state.", "r²SCAN+rVV10 puts Cu's and Ag's filled d levels too high, so such a compound's gap is typically 0.6 to 1.1 eV too narrow, and can close."], "caution": "Some of these results are doubtful; see the notes after them.", "values": {"electron_mass_mₑ": 0.077, "electron_mass_in_the_lightest_direction_mₑ": 0.071, "electron_mass_in_the_heaviest_direction_mₑ": 0.084, "electron_density_of_states_mass_mₑ": 0.069, "effective_density_of_conduction_states_at_300_K_per_cm3": 4.6e+17, "hole_mass_mₑ": 0.44, "hole_mass_in_the_lightest_direction_mₑ": 0.19, "hole_mass_in_the_heaviest_direction_mₑ": 1.3, "hole_density_of_states_mass_mₑ": 0.53, "effective_density_of_valence_states_at_300_K_per_cm3": 9.6e+18}, "structure": {"cell": {"a": 8.386, "b": 7.45, "c": 7.073}, "sites": [["Ag", "4b", 0.2438, 0.1794, 0], ["Hg", "2a", 0, 0.3518, 0.4695], ["Sn", "2a", 0, 0.6678, 0.9791], ["Se", "2a", 0, 0.3489, 0.8529], ["Se", "2a", 0, 0.6828, 0.3408], ["Se", "4b", 0.2554, 0.1562, 0.3665]], "relaxed_in": "r²SCAN+rVV10", "starting_structure": "a measured one from the Crystallography Open Database"}, "ground_state": {"method": "r²SCAN+rVV10", "program": "dft", "energy_above_hull_meV_per_atom": 14, "magnetic_order": "none"}, "notes_on_the_results": {"notes": ["Electrons at 300 K, from the DFT code's levels in HSE06, with spin–orbit coupling. The sums are on a k-mesh of 60,480 points, which is filled where there are carriers. HSE06's levels were found at 68 distinct points, and give a gap of 0.41 eV. The electrons lie in one valley at Γ.", "Over all their valleys, the conductivity mass is 0.071 mₑ along a, 0.077 along c and 0.084 along b, with a harmonic mean of 0.077. The density-of-states mass is 0.069 mₑ, and so the complexity factor is 0.9, which is that mass over the conductivity mass's harmonic mean in all three directions, both unrounded, to the power 3/2. Among the calculated states within 0.1 eV of the edge, the next band lies at least 1.15 eV higher at the same wavevector.", "By our limits, HSE06 was made self-consistent on a thinned k-mesh here. In our tests such a mesh left light masses up to 18% off where the direct gap was under 0.8 eV.", "The least direct gap is only 0.41 eV. Light masses often go nearly as that gap, and then share HSE06's error in it. Their mean at 300 K can be well above the mass at the edge itself.", "Holes at 300 K, from the DFT code's levels in HSE06, with spin–orbit coupling. The sums are on a k-mesh of 10,880 points, which is filled where there are carriers. HSE06's levels were found at 253 distinct points, and give a gap of 0.41 eV. The holes lie in one valley at Γ.", "Over all their valleys, the conductivity mass is 0.19 mₑ along a, 1.17 along c and 1.30 along b, with a harmonic mean of 0.44. The density-of-states mass is 0.53 mₑ, and so the complexity factor is 1.3, which is that mass over the conductivity mass's harmonic mean in all three directions, both unrounded, to the power 3/2. Among the calculated states within 0.1 eV of the edge, the next band lies at least 0.13 eV lower at the same wavevector."], "on_the_method": {"known_error": "We have no test on so narrow a gap, and in our tests on 15 crystals without moments and with gaps over 1 eV, HSE06's electron masses were typically 10% from the measured ones, while holes' are less sure."}}, "run_times": {"this_property": ["HSE06 single point with band energies, 2 runs (16 atoms, 36 k-points): 54 s (bands at 2 k-points) and 1.7 min (bands at 4 k-points) on 16 vCPUs.", "HSE06 single point (16 atoms, 36 k-points): 2.5 min on 16 vCPUs (AMD EPYC).", "r²SCAN single point with band energies, 2 runs (16 atoms, 3×3×3 k-mesh, bands at 26 k-points): 74 to 78 s each on 4 vCPUs (AMD EPYC).", "HSE06+SOC single point with band energies, 53 runs (16 atoms, 8 k-points): from 1.7 min (bands at 1 k-point) to 8.1 min (bands at 8 k-points) on 32 vCPUs (AMD EPYC), summing to 4.9 h.", "Together these used 157 vCPU-hours."]}}